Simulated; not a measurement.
{"formula": "Cr2(NH3)6(NH2)3I3", "space_group": "P6_3/mmc", "property": "altermagnetism and spin splitting", "method": {"name": "r²SCAN+rVV10", "program": "dft", "known_error": "Its classing of a given order agreed with a second analysis for all 137 antiferromagnets in our tests, so it is as sure as the calculated order and structure."}, "notes": ["The values leave out spin–orbit coupling.", "The remaining notes are on the crystal's structure and ground state.", "Without a U, the gap in r²SCAN+rVV10 of a compound with moments on an open d shell can be several times too narrow.", "r²SCAN+rVV10 can choose the wrong magnetic order, or give one to a crystal that really has none."], "caution": "Some of these results are doubtful; see the notes after them.", "values": {"is_altermagnet": false, "largest_spin_moment_within_a_sphere_μB": 2.41, "best_other_order_less_best_altermagnet_meV_per_magnetic_atom": 0.0}, "structure": {"cell": {"a": 7.588, "c": 17.328}, "sites": [["Cr", "4f", "1/3", "2/3", 0.1743], ["N", "6h", 0.4501, 0.9002, 0.25], ["N", "12k", 0.2042, 0.4084, 0.1015], ["H", "12j", 0.0083, 0.3959, 0.25], ["H", "12k", 0.2227, 0.4454, 0.0442], ["H", "24l", 0.0521, 0.3214, 0.1119], ["I", "2b", 0, 0, 0.25], ["I", "4f", "1/3", "2/3", 0.5932]], "relaxed_in": "r²SCAN+rVV10", "starting_structure": "a calculated one from the Materials Project"}, "ground_state": {"method": "r²SCAN+rVV10", "program": "dft", "energy_above_hull_meV_per_atom": 0, "magnetic_order": "antiferromagnetic"}, "notes_on_the_results": {"notes": ["In the calculated order, spins are opposed in all of the Cr–Cr pairs at 2.62 Å. The real crystal's pattern can be another.", "It isn't an altermagnet, since an inversion takes one spin's atoms to the other's, which makes the two spins' bands the same at every k-point. Of the orders that were searched, the best altermagnet lies within 0.5 meV per Cr of it, which is too close to rank. That compares the best order of each sort on the structure and k-points of the search's rougher runs, and so leaves out what each gains by relaxing. The two oppose about the same shares of the near pairs of spins, so a list of orders by those shares may show them as one."]}}